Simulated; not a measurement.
{"formula": "TlRe3Se4Cl2", "space_group": "P-1", "property": "phonon spectrum", "method": {"name": "harmonic phonons by finite displacements in r²SCAN+rVV10", "program": "The DFT code for the forces and phonopy 4.13 for the interpolation, with our own scripts for the force constants and sums", "known_error": "In our tests of r²SCAN on insulators without moments, the highest optical frequency at Γ, without any longitudinal shift, was typically 1.3% from the measured one (91 crystals) and the entropy at 298 K 1.2% (62), with nine in ten within about 6 and 4%, but one soft polar mode was 30% too low."}, "notes": ["The force constants are from frozen waves at 8 distinct wavevectors, on a superlattice that is at least 13 Å across.", "The LO–TO splitting is from Born charges and ε∞ found by perturbation theory with r²SCAN.", "The sums over the modes are given whether or not the crystal survives to each temperature, and leave out anharmonicity and thermal expansion.", "An instability between the calculated wavevectors could be missed, as could a weak one to a uniform strain.", "The Debye temperature is that of a Debye spectrum with the same mean frequency, and can lie far from the usual one, which rests on the sound waves.", "The dispersion's lines are in the reciprocal axes of the conventional cell, and run from Γ up to the wave that doubles the primitive cell. A point with * is interpolated, which is least sure for the lowest branches, and can make a real mode imaginary. At ζ = 0 the longitudinal modes have their shift for that direction.", "Wavevectors q are in the reciprocal axes of the conventional cell.", "The vibrations are calculated without spin–orbit coupling, which can shift them with such heavy atoms.", "The remaining notes are on the crystal's structure and ground state.", "The gap in r²SCAN+rVV10 is typically 20 to 30% too narrow, by our tests."], "values": {"has_imaginary_modes": false, "highest_frequency_cm-1": 313, "optical_frequencies_at_gamma_cm-1": [22, 32, 35, 35, 41, 48, 53, 70, 74, 105, 121, 126, 128, 129, 134, 134, 148, 152, 153, 155, 157, 161, 162, 163, 164, 169, 171, 174, 178, 181, 183, 187, 192, 194, 206, 213, 216, 216, 219, 223, 224, 234, 236, 241, 243, 244, 259, 276, 281, 282, 283, 288, 290, 294, 301, 306, 313], "frequencies_at_zone_boundary_cm-1": {"q = (0, 1/2, 0)": [15, 22, 26, 28, 31, 31, 38, 39, 50, 52, 68, 75, 102, 119, 122, 124, 134, 136, 140, 149, 150, 154, 155, 157, 158, 163, 164, 167, 170, 172, 174, 178, 180, 184, 185, 192, 194, 206, 212, 216, 216, 219, 223, 223, 234, 237, 243, 243, 244, 259, 279, 282, 283, 288, 289, 289, 293, 303, 308, 312], "q = (0, 0, 1/2)": [18, 21, 24, 28, 30, 32, 38, 40, 51, 54, 67, 74, 101, 117, 130, 131, 131, 133, 143, 148, 150, 152, 156, 157, 157, 159, 163, 165, 168, 170, 175, 178, 181, 183, 188, 192, 194, 206, 213, 215, 217, 218, 223, 223, 234, 236, 242, 243, 244, 259, 276, 283, 287, 287, 290, 293, 293, 300, 307, 313], "q = (1/2, 0, 1/2)": [18, 25, 29, 32, 40, 44, 48, 50, 51, 56, 61, 71, 108, 109, 128, 129, 131, 135, 145, 152, 152, 153, 154, 155, 158, 159, 161, 163, 168, 170, 173, 178, 181, 182, 185, 193, 196, 205, 211, 211, 213, 218, 226, 226, 233, 236, 237, 249, 251, 258, 278, 283, 283, 287, 293, 293, 296, 298, 300, 306], "q = (1/2, 1/2, 0)": [23, 24, 30, 32, 36, 42, 44, 47, 51, 56, 69, 74, 106, 118, 124, 124, 134, 135, 136, 146, 151, 156, 156, 159, 160, 162, 162, 166, 167, 170, 173, 177, 182, 183, 186, 192, 196, 205, 210, 212, 214, 218, 226, 227, 233, 236, 239, 249, 251, 257, 276, 279, 281, 283, 289, 294, 294, 301, 303, 312], "q = (1/2, 1/2, 1/2)": [23, 24, 25, 33, 36, 38, 45, 51, 56, 56, 68, 72, 102, 109, 126, 129, 132, 135, 141, 148, 151, 156, 157, 158, 158, 162, 163, 165, 168, 170, 172, 176, 180, 184, 185, 192, 196, 205, 210, 213, 214, 218, 225, 227, 233, 235, 239, 249, 251, 257, 277, 282, 282, 286, 289, 293, 294, 299, 307, 308], "q = (0, 1/2, 1/2)": [24, 25, 27, 29, 31, 32, 41, 41, 44, 52, 66, 67, 107, 117, 121, 127, 132, 135, 147, 150, 151, 152, 154, 156, 157, 160, 163, 166, 168, 172, 173, 179, 180, 183, 184, 192, 194, 206, 212, 215, 216, 218, 223, 224, 234, 236, 243, 244, 245, 259, 280, 282, 286, 288, 289, 291, 299, 301, 303, 310], "q = (1/2, 0, 0)": [24, 26, 26, 33, 40, 41, 42, 53, 53, 58, 67, 70, 103, 117, 126, 128, 131, 135, 140, 151, 152, 152, 153, 155, 157, 159, 162, 167, 168, 172, 174, 178, 181, 183, 187, 193, 196, 205, 210, 211, 215, 218, 226, 227, 233, 236, 238, 250, 251, 257, 275, 281, 283, 287, 290, 293, 293, 302, 305, 307]}, "dispersion_cm-1": {"(ζ, 0, 0)": {"ζ = 0": [0, 0, 0, 22, 32, 35, 38, 43, 48, 53, 70, 75, 105, 121, 126, 128, 129, 134, 135, 148, 152, 153, 155, 157, 161, 162, 163, 165, 169, 171, 174, 178, 181, 183, 187, 192, 194, 206, 213, 216, 216, 219, 223, 224, 235, 237, 241, 243, 244, 259, 278, 282, 282, 283, 288, 290, 294, 302, 306, 313], "ζ = 1/4*": [19, 21, 24, 27, 34, 37, 39, 49, 54, 56, 65, 73, 104, 121, 124, 126, 130, 136, 139, 148, 151, 152, 153, 157, 160, 161, 161, 167, 169, 170, 174, 179, 181, 185, 187, 193, 195, 204, 209, 215, 218, 219, 224, 226, 233, 235, 238, 247, 249, 257, 276, 281, 283, 285, 290, 291, 293, 303, 304, 310], "ζ = 1/2": [24, 26, 26, 33, 40, 41, 42, 53, 53, 58, 67, 70, 103, 117, 126, 128, 131, 135, 140, 151, 152, 152, 153, 155, 157, 159, 162, 167, 168, 172, 174, 178, 181, 183, 187, 193, 196, 205, 210, 211, 215, 218, 226, 227, 233, 236, 238, 250, 251, 257, 275, 281, 283, 287, 290, 293, 293, 302, 305, 307]}, "(0, ζ, 0)": {"ζ = 0": [0, 0, 0, 22, 32, 35, 40, 45, 48, 53, 70, 75, 105, 121, 128, 128, 129, 134, 134, 148, 152, 153, 155, 157, 161, 162, 163, 165, 169, 171, 174, 178, 181, 183, 187, 192, 194, 206, 213, 216, 216, 219, 223, 223, 234, 237, 241, 243, 244, 259, 279, 282, 282, 283, 289, 290, 294, 305, 308, 313], "ζ = 1/4*": [10, 13, 22, 23, 32, 34, 37, 42, 49, 52, 69, 75, 104, 121, 124, 124, 132, 135, 138, 148, 151, 154, 155, 157, 160, 162, 163, 166, 169, 171, 174, 178, 181, 183, 186, 192, 194, 206, 212, 216, 216, 219, 223, 223, 234, 237, 242, 243, 244, 259, 279, 282, 283, 285, 289, 290, 293, 305, 308, 313], "ζ = 1/2": [15, 22, 26, 28, 31, 31, 38, 39, 50, 52, 68, 75, 102, 119, 122, 124, 134, 136, 140, 149, 150, 154, 155, 157, 158, 163, 164, 167, 170, 172, 174, 178, 180, 184, 185, 192, 194, 206, 212, 216, 216, 219, 223, 223, 234, 237, 243, 243, 244, 259, 279, 282, 283, 288, 289, 289, 293, 303, 308, 312]}, "(0, 0, ζ)": {"ζ = 0": [0, 0, 0, 22, 32, 35, 36, 48, 50, 53, 70, 75, 105, 121, 126, 128, 130, 134, 134, 148, 152, 154, 155, 157, 161, 162, 163, 164, 169, 171, 174, 178, 181, 184, 187, 192, 194, 206, 213, 216, 216, 219, 223, 223, 235, 236, 241, 243, 244, 259, 276, 282, 283, 287, 290, 291, 294, 301, 310, 313], "ζ = 1/4*": [11, 12, 22, 23, 32, 34, 35, 44, 51, 54, 70, 73, 103, 120, 126, 129, 131, 133, 140, 148, 151, 152, 156, 157, 160, 161, 163, 165, 169, 170, 175, 178, 181, 183, 187, 192, 194, 206, 213, 215, 216, 219, 223, 223, 234, 236, 241, 243, 244, 259, 276, 282, 285, 287, 290, 292, 293, 301, 308, 313], "ζ = 1/2": [18, 21, 24, 28, 30, 32, 38, 40, 51, 54, 67, 74, 101, 117, 130, 131, 131, 133, 143, 148, 150, 152, 156, 157, 157, 159, 163, 165, 168, 170, 175, 178, 181, 183, 188, 192, 194, 206, 213, 215, 217, 218, 223, 223, 234, 236, 242, 243, 244, 259, 276, 283, 287, 287, 290, 293, 293, 300, 307, 313]}}, "density_of_states": {"bin_width_cm-1": 20, "percent_of_modes": [1, 10, 6, 3, 0, 3, 7, 11, 12, 8, 8, 8, 5, 2, 10, 5]}, "mean_frequency_cm-1": 172, "mean_frequency_by_element_cm-1": {"Tl": 37, "Re": 200, "Se": 181, "Cl": 180}, "debye_temperature_of_the_mean_frequency_K": 330, "widest_gap_cm-1": 26, "branch_groups": [{"branches": 12, "range_cm-1": [0, 75], "kinetic_energy_percent": {"Tl": 49, "Re": 24, "Se": 21}}, {"branches": 25, "range_cm-1": [101, 196], "kinetic_energy_percent": {"Se": 52, "Cl": 31, "Re": 17}}, {"branches": 13, "range_cm-1": [203, 259], "kinetic_energy_percent": {"Re": 49, "Se": 44}}, {"branches": 10, "range_cm-1": [275, 313], "kinetic_energy_percent": {"Re": 44, "Cl": 29, "Se": 27}}], "zero_point_energy_meV_per_atom": 32.0, "vibrational_free_energy_meV_per_atom": {"50 K": 31, "100 K": 26, "200 K": 5, "298 K": -27, "600 K": -166, "1000 K": -410}, "vibrational_entropy_J_per_K_mol_atoms": {"50 K": 5.6, "100 K": 13.3, "200 K": 26.3, "298 K": 35.3, "600 K": 52.1, "1000 K": 64.7}, "isochoric_heat_capacity_J_per_K_mol_atoms": {"50 K": 7.3, "100 K": 15.2, "200 K": 21.5, "298 K": 23.3, "600 K": 24.5, "1000 K": 24.8}, "isochoric_specific_heat_at_298_K_J_per_g_K": 0.203, "mean_on_site_force_constant_N_per_m": {"Tl": 20, "Re": 511, "Se": 172, "Cl": 79}, "rms_displacement_along_one_axis_at_298_K_Å": {"Tl": 0.196, "Re": 0.083, "Se": 0.1, "Cl": 0.129}, "rms_displacement_along_one_axis_at_0_K_Å": {"Tl": 0.051, "Re": 0.027, "Se": 0.04, "Cl": 0.058}, "rms_displacement_by_axis_at_298_K_Å": {"Tl": {"a": 0.169, "b": 0.191, "c": 0.214}, "Re": {"a": 0.075, "b": 0.084, "c": 0.085}, "Se": {"a": 0.092, "b": 0.101, "c": 0.103}, "Cl": {"a": 0.15, "b": 0.137, "c": 0.111}}}, "structure": {"cell": {"a": 6.592, "b": 8.764, "c": 8.842, "alpha": 84.94, "beta": 82.5, "gamma": 68.87}, "sites": [["Tl", "2i", 0.2012, 0.1311, 0.4672], ["Re", "2i", 0.2757, 0.4204, 0.0244], ["Re", "2i", 0.3221, 0.6839, 0.1047], ["Re", "2i", 0.4068, 0.6032, 0.8158], ["Se", "2i", 0.0209, 0.7152, 0.942], ["Se", "2i", 0.2002, 0.4967, 0.3006], ["Se", "2i", 0.3628, 0.3423, 0.7505], ["Se", "2i", 0.4557, 0.8555, 0.8978], ["Cl", "2i", 0.0848, 0.9218, 0.2414], ["Cl", "2i", 0.2872, 0.7412, 0.5758]], "relaxed_in": "r²SCAN+rVV10", "starting_structure": "a calculated one from the Materials Project"}, "ground_state": {"method": "r²SCAN+rVV10", "program": "dft", "energy_above_hull_meV_per_atom": 0, "magnetic_order": "none"}, "notes_on_the_results": {"notes": ["The optical frequencies at Γ are without the shift of the longitudinal modes, which takes none above the highest.", "The zone's boundary is listed only where a wave doubles the cell. The softest mode there has 41% of its kinetic energy on Re, 31% on Tl and 23% on Se. Tl moves furthest."]}, "run_times": {"this_property": ["r²SCAN+rVV10 single point, 271 runs: from 25 s (20 atoms, 64 k-points) to 3.1 min (40 atoms, 32 k-points) on 16 vCPUs, summing to 5.8 h.", "r²SCAN DFPT permittivity and Born charges with their ground state (20 atoms, 36 k-points, further k-points of its own for the field's response): 64 s on 16 vCPUs (AMD EPYC).", "phonopy, phonon spectrum and thermal properties from given force constants (20 atoms): 6 s on 4 vCPUs (AMD EPYC).", "phonopy, phonon density of states from given force constants (20 atoms): 4 s on 4 vCPUs (AMD EPYC).", "phonopy, phonon dispersion from given force constants (20 atoms): 1 s on 4 vCPUs (AMD EPYC).", "Together these used 94 vCPU-hours."]}}